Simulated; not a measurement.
{"formula": "Ba2Cu3O2Se2", "space_group": "I4/mmm", "property": "orbital make-up of the electronic states", "method": {"name": "r²SCAN, with Löwdin's projections of the states", "program": "our DFT code", "known_error": "In our tests on 61 crystals, our DFT code and VASP agreed within 0.05 eV on a centre and 1 point on a share nine times in ten, but another choice of orbitals often changes a share by 10 to 60% of itself, and typically moves a centre by 0.1 eV, or by 0.3 for an early metal's d and 0.7 for a metal's p."}, "notes": ["Our DFT code projects the states on free atoms' orbitals, made orthogonal by Löwdin's method, and our own script averages over energy, so counts and shares are approximate.", "A shell's centre is the mean energy of the middle 80% of its filled states, over all its element's atoms, and its marks are the means around their 10% and 90% points. Its count includes its share of the bonds, so a formally empty shell has one too.", "What a shell has below the lowest energy that is counted, as in the 2s bands of N, O and F, is left out, so its count can be short.", "Energies are from the Fermi level, and states are counted down to −12 eV, or −17 for Ba 5p. A shell may have gaps between its marks, so its centre is a mean and needn't be a level. Weight in a distant band can pull a mark far out, and the centre too.", "Densities of states are of both spins, and are converged to about 5%, except beside narrow peaks and in dips. Those at the Fermi level are averaged over about 0.1 eV, so beside a steep edge they take in its tail.", "The rest of the states lies in shells that aren't named, such as most elements' outer s, or in no orbital, as between the atoms. Most metals' empty p shells aren't projected on, so their neighbours' counts and shares take in part of that weight.", "The empty d shell of Ba is projected on for the shares, and not for the counts.", "The d shell of Ba is wide enough to take in part of the neighbours' states, so its weight at the Fermi level can be too high.", "These states are calculated without spin–orbit coupling, which would split Ba 5p and Se 4p.", "The remaining notes are on the crystal's structure and ground state.", "r²SCAN binds monovalent Cu in oxides too weakly against divalent Cu and the metal, by about 0.1 eV for each Cu atom in our test against measurement. So it makes Cu₂O unstable against CuO and Cu, though the real one is stable."], "caution": "The crystal's structure or ground state is in some doubt; see the notes after the results.", "structure": {"cell": {"a": 4.062, "c": 20.088}, "sites": [["Ba", "4e", 0, 0, 0.4105], ["Cu", "2a", 0, 0, 0], ["Cu", "4d", 0, 0.5, 0.25], ["O", "4c", 0, 0.5, 0], ["Se", "4e", 0, 0, 0.1782]], "relaxed_in": "r²SCAN", "starting_structure": "a calculated one from the Alexandria database"}, "values": {"filled_shells": {"Ba 5p": {"electrons_per_atom": 5.9, "centre_eV": -12.47, "lower_mark_eV": -13.2, "upper_mark_eV": -11.5}, "Cu 3d": {"electrons_per_atom": 9.7, "centre_eV": -2.28, "lower_mark_eV": -4.0, "upper_mark_eV": -0.9}, "O 2p": {"electrons_per_atom": 5.2, "centre_eV": -3.25, "lower_mark_eV": -5.3, "upper_mark_eV": -1.6}, "Se 4p": {"electrons_per_atom": 5.1, "centre_eV": -3.41, "lower_mark_eV": -5.3, "upper_mark_eV": -0.6}}, "states_at_the_fermi_level_per_eV_per_atom": 0.24, "mean_states_per_eV_per_atom_in_ranges_from_the_fermi_level": {"−1.5 to 0 eV": 0.67, "−0.3 to 0 eV": 0.31, "0 to 0.3 eV": 0.16, "0 to 1.5 eV": 0.074}, "shares_at_the_fermi_level_percent": {"Cu 3d": 47, "Se 4p": 38, "O 2p": 8, "Ba 5d": 3, "the rest": 4}, "states_at_the_fermi_level_per_eV_per_atom_of_its_element": {"Ba 5d": 0.034, "Cu 3d": 0.34, "O 2p": 0.082, "Se 4p": 0.42}}, "ground_state": {"method": "r²SCAN", "program": "our DFT code", "energy_above_hull_meV_per_atom": 20, "magnetic_order": "antiferromagnetic"}, "notes_on_the_results": {"notes": ["Within 1.5 eV of the Fermi level the density of states, per eV and atom and averaged over about 0.1 eV, is highest (1.04) at −0.60 eV. It stays above half of that from −2.88 to −0.43 eV, which reaches beyond those 1.5 eV. Within 1.5 eV of the Fermi level it is lowest (0.004) at the upper end of that range.", "The remaining notes are on the crystal's structure and ground state.", "Only some starts reach its moments, and DFT often gives such a metal moments that the real one lacks, so this one's may not be real."]}, "run_times": {"this_property": ["Our DFT code, r²SCAN single point with density of states, 2 runs (18 atoms, 294 k-points, 12×12×12 k-mesh for the density of states, spin-polarised): 3.5 to 4.0 min each on 16 vCPUs (AMD EPYC).", "Of these, the runs added for the analysis of the shells (methods run: r²SCAN) used 57 vCPU-minutes.", "Of these, the runs added for the analysis of the Fermi level (methods run: r²SCAN) used 63 vCPU-minutes.", "A calculation may also rest on runs that weren't added for it."]}}